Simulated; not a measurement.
{"formula": "Hf2IrPd", "space_group": "Fm-3m", "property": "Mössbauer parameters", "of": {"nucleus": "193Ir"}, "method": {"name": "r²SCAN", "program": "dft", "known_error": "In our tests its isomer shifts missed 7 measured ones by 0.12 mm/s on average, of a range of 2.5, but none was in an alloy."}, "notes": ["The parameters are for atoms at rest. They are calculated with harder PAW data than usual. Velocities are for the γ ray of 73 keV.", "The isomer shift is against Ir metal, from the density at the nucleus by a straight line that is fitted to the measured shifts of 7 sites. So few sites make the known error itself unsure, and five of them are complex ions, which we calculated in salts of our own choice.", "The values leave out spin–orbit coupling."], "structure": {"cell": {"a": 6.567}, "sites": [["Hf", "8c", 0.25, 0.25, 0.25], ["Ir", "4a", 0, 0, 0], ["Pd", "4b", 0.5, 0.5, 0.5]], "relaxed_in": "r²SCAN", "starting_structure": "a calculated one from the Materials Project"}, "values": {"sites": {"Ir": {"isomer_shift_mm_per_s": 2.09, "quadrupole_splitting_mm_per_s": 0}}}, "ground_state": {"method": "r²SCAN", "program": "dft", "energy_above_hull_meV_per_atom": 54, "magnetic_order": "none"}, "notes_on_the_results": {"notes": ["By Löwdin's projections, Ir's d orbitals hold 7.96 electrons. These counts move charge from anions to cations, so they compare only between sites with like neighbours, and to about 0.03 electron.", "The remaining notes are on the crystal's structure and ground state.", "The crystal lies 54 meV per atom above another structure of this formula, one built by analogy with a form of Hf₂CoPd, in space group C2/m."]}, "run_times": {"this_property": ["r²SCAN single point with electric field gradients, 2 runs (4 atoms, 800 eV cutoff): 46 s (18×18×18 k-mesh) and 86 s (24×24×24 k-mesh) on 4 vCPUs (Intel Xeon).", "r²SCAN single point (4 atoms, 14×14×14 k-mesh): 13 s on 4 vCPUs (Intel Xeon).", "Together these used 9.7 vCPU-minutes."]}}